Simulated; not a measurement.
{"material": "amorphous In₆₅Mg₁₄Ge₁₃Zn₈ oxide", "family": "amorphous oxide semiconductors", "design": {"base": "In", "second": "Ge", "second_percent": 13, "third": "Mg", "third_percent": 14, "fourth": "Zn", "fourth_percent": 8}, "nominal_atomic_percent": {"Ge": 5.3, "In": 26.48, "Mg": 5.7, "O": 59.27, "Zn": 3.26}, "method": "One cell of this glass, which learned potentials quenched from the melt and DFT then relaxed. One cell's values scatter about the glass's. Springs kept the hot anions from pairing. So fast a quench leaves more disorder than a real glass has, and the composition may really crystallise or unmix. VASP then calculated the cells in r²SCAN+rVV10 at one k-point, without spin. A cell counts as relaxed if no force is over 0.15 eV/Å. A learned potential proposes how the ions follow a strain or a field, and directions in which it slides are pinned. That can leave one cell's modulus a fifth too high. The moduli are Voigt's averages, an upper bound. Neighbours are counted within 1.32 times the cation's usual distance to its three nearest anions, and their means are over the cations. The mean bond length averages each kind of bond's median. The formation energy is from the elements' crystals and molecules, whose runs had their own cutoff and k-meshes, with no correction. The electrons' responses are plain r²SCAN's. ε∞ is from our DFT code, by perturbation theory on a 3×3×3 mesh, with the cells as VASP had relaxed them. The ions' part of κ is VASP's, with Born charges from a finite field at one k-point. The spectrum is VASP's, of independent electrons on a 3×3×3 mesh, with the empty bands raised by HSE06's shift. Tauc's line is fitted where α is 30,000 to 200,000 per cm, and no gap is given where it ends well below the cells' lowest transitions. The index is at 633 nm, from our DFT code's ε∞, with that spectrum's dispersion.", "check_against_measurements": {"summary": "Against measurements on dense films and bulk glasses of oxides and oxynitrides, this method's mean error, and its root-mean-square error in a change, were: density 1% low and 5% (45 cases); Young's modulus 18% low and 21% (29 cases); index 1% high and 3% (34 cases); dielectric constant κ 3% low and 37% (76 cases); Tauc gap 13% low and 23% (31 cases, and 1 with no value). Over amorphous materials of all sorts, they were 1% high and 2% for 50 bond lengths, and 1% high and 13% for 53 coordination numbers. No formation energy or thermal conductivity was compared. Those cases had ε∞ from VASP's finite field at one k-point, so the index and κ with our DFT code's ε∞ haven't been compared with measurements.", "properties": {"density": {"bar": "met", "least_change_taken_as_resolved": "12%"}, "Young's modulus": {"bar": "missed, with an error in a change of 21% (23% among films), against a bar of 11% and 64% for predicting no change", "least_change_taken_as_resolved": "26%"}, "refractive index": {"bar": "missed, with an error in a change of 4.1% among films, against a bar of 3.5% and 19% for predicting no change", "least_change_taken_as_resolved": "7%"}, "dielectric constant κ": {"bar": "missed, with an error in a change of 37% (45% among films), against a bar of 15% and 90% for predicting no change", "least_change_taken_as_resolved": "57%"}, "mean bond length": {"bar": "missed, with an error in a change of 2.7% among films, against a bar of 2% and 22% for predicting no change", "least_change_taken_as_resolved": "4%"}, "mean coordination number": {"bar": "missed, with an error in a change of 13% (15% among films), against a bar of 10% and 69% for predicting no change", "least_change_taken_as_resolved": "17%"}}}, "atoms_in_the_cell": {"Ge": 6, "In": 26, "Mg": 5, "O": 59, "Zn": 3}, "density_g_per_cm3": 6.37, "youngs_modulus_gpa": 122.292, "mean_coordination": 5.425, "mean_bond_length_angstrom": 2.091, "formation_energy_ev_per_atom": -1.906, "static_dielectric_constant": 15.909, "refractive_index": 2.107, "bulk_modulus_gpa": 114.556, "shear_modulus_gpa": 46.25, "electronic_dielectric_constant": 4.225, "hse06_gap_between_levels_at_gamma_ev": 2.466, "failures": [], "structure_from_the_learned_potential": {"cubic_cell_side_angstrom": 10.707, "positions_angstrom": {"Ge": [[5.852, 4.002, 9.3], [8.077, 2.46, 0.353], [9.586, 7.304, 2.453], [1.469, 6.768, 0.138], [2.423, 4.366, 6.89], [4.814, 10.504, 3.716]], "In": [[5.524, 4.348, 5.344], [7.565, 2.344, 3.918], [6.674, 7.551, 4.745], [2.644, 0.723, 0.949], [2.253, 4.008, 3.582], [8.515, 7.484, 10.193], [10.383, 2.481, 6.196], [7.211, 5.225, 1.823], [10.531, 1.348, 3.202], [4.989, 6.572, 8.162], [0.341, 7.197, 7.617], [10.081, 10.261, 0.325], [7.459, 1.922, 7.52], [1.694, 8.878, 2.651], [8.197, 5.695, 7.382], [5.905, 0.67, 9.944], [4.201, 5.925, 2.322], [2.349, 1.478, 8.762], [4.663, 9.774, 7.28], [10.308, 4.303, 1.553], [10.479, 4.027, 8.96], [3.046, 1.506, 5.569], [4.803, 8.295, 0.38], [9.356, 9.765, 5.395], [3.509, 7.21, 5.156], [7.434, 10.2, 2.158]], "Mg": [[2.512, 9.33, 9.55], [1.647, 9.584, 5.872], [2.936, 4.267, 0.069], [10.263, 0.069, 8.215], [0.613, 6.571, 4.705]], "O": [[8.983, 3.669, 7.464], [7.2, 4.227, 10.428], [0.97, 10.612, 9.719], [6.337, 9.668, 0.421], [9.761, 3.129, 10.629], [5.069, 7.911, 6.403], [10.315, 5.685, 3.197], [8.845, 0.946, 1.279], [6.188, 3.959, 3.243], [3.1, 2.784, 7.273], [5.073, 6.273, 4.163], [9.024, 6.148, 1.014], [2.375, 6.176, 3.584], [9.083, 0.787, 6.724], [7.8, 8.661, 6.057], [8.374, 3.396, 1.998], [6.28, 2.036, 0.795], [1.733, 7.548, 6.075], [8.016, 1.445, 9.538], [0.822, 10.686, 1.927], [2.994, 9.199, 4.237], [4.398, 4.926, 9.612], [3.713, 0.868, 2.767], [2.981, 9.251, 0.972], [2.389, 2.449, 10.573], [1.347, 7.736, 9.411], [3.65, 3.984, 1.895], [0.453, 2.084, 8.077], [4.694, 0.228, 5.416], [5.792, 9.069, 3.329], [5.798, 6.64, 1.189], [3.843, 3.162, 4.61], [4.216, 8.319, 9.02], [6.389, 10.578, 7.996], [2.722, 10.567, 7.229], [10.532, 8.304, 3.79], [1.289, 4.108, 5.536], [9.645, 6.164, 8.885], [5.626, 2.409, 8.663], [9.46, 3.092, 4.444], [9.129, 9.322, 9.314], [3.806, 0.235, 9.787], [8.002, 6.881, 3.244], [7.296, 5.579, 5.486], [6.208, 0.912, 3.2], [1.027, 0.93, 5.054], [0.538, 7.62, 1.38], [0.904, 2.941, 2.479], [7.07, 7.315, 8.673], [8.911, 8.754, 1.437], [6.254, 4.883, 7.79], [6.642, 2.624, 5.759], [8.819, 0.281, 3.811], [1.446, 5.081, 8.138], [0.005, 9.297, 6.918], [9.909, 6.228, 6.071], [3.148, 6.619, 0.609], [1.039, 5.067, 0.127], [3.812, 5.414, 6.54]], "Zn": [[7.624, 9.098, 7.953], [9.01, 5.113, 4.633], [5.05, 2.559, 2.305]]}}, "structure_relaxed_by_dft": {"cubic_cell_side_angstrom": 10.687, "positions_angstrom": {"Ge": [[5.84, 3.988, 9.278], [8.069, 2.446, 0.356], [9.576, 7.291, 2.453], [1.464, 6.766, 0.136], [2.42, 4.366, 6.877], [4.771, 10.458, 3.714]], "In": [[5.52, 4.341, 5.33], [7.542, 2.318, 3.901], [6.669, 7.532, 4.739], [2.612, 0.74, 0.954], [2.24, 4.011, 3.568], [8.477, 7.465, 10.189], [10.36, 2.479, 6.186], [7.203, 5.21, 1.822], [10.496, 1.342, 3.19], [4.982, 6.565, 8.149], [0.328, 7.203, 7.608], [10.063, 10.229, 0.331], [7.439, 1.906, 7.5], [1.699, 8.858, 2.653], [8.185, 5.686, 7.371], [5.892, 0.663, 9.927], [4.206, 5.915, 2.311], [2.355, 1.479, 8.738], [4.656, 9.762, 7.266], [10.293, 4.288, 1.558], [10.46, 4.021, 8.949], [3.043, 1.506, 5.538], [4.79, 8.287, 0.377], [9.347, 9.745, 5.382], [3.513, 7.202, 5.147], [7.407, 10.17, 2.156]], "Mg": [[2.509, 9.324, 9.528], [1.642, 9.577, 5.865], [2.925, 4.268, 0.06], [10.243, 0.085, 8.206], [0.618, 6.559, 4.705]], "O": [[8.96, 3.658, 7.456], [7.191, 4.21, 10.41], [0.971, 10.603, 9.713], [6.338, 9.64, 0.406], [9.754, 3.113, 10.613], [5.078, 7.901, 6.387], [10.31, 5.672, 3.201], [8.828, 0.937, 1.282], [6.167, 3.953, 3.23], [3.097, 2.779, 7.247], [5.067, 6.261, 4.151], [9.015, 6.125, 1.013], [2.367, 6.188, 3.567], [9.068, 0.786, 6.704], [7.803, 8.631, 6.05], [8.365, 3.385, 2.009], [6.267, 2.025, 0.798], [1.736, 7.547, 6.064], [8.008, 1.436, 9.515], [0.812, 10.658, 1.932], [3.028, 9.202, 4.223], [4.383, 4.918, 9.588], [3.674, 0.877, 2.781], [2.982, 9.25, 0.984], [2.372, 2.457, 10.546], [1.35, 7.734, 9.388], [3.631, 3.981, 1.885], [0.458, 2.084, 8.061], [4.697, 0.233, 5.416], [5.773, 9.032, 3.312], [5.804, 6.624, 1.163], [3.833, 3.176, 4.598], [4.201, 8.31, 8.997], [6.384, 10.562, 7.975], [2.713, 10.553, 7.217], [10.526, 8.299, 3.796], [1.279, 4.114, 5.519], [9.625, 6.157, 8.883], [5.595, 2.392, 8.643], [9.447, 3.072, 4.428], [9.124, 9.29, 9.296], [3.8, 0.237, 9.775], [7.987, 6.876, 3.236], [7.288, 5.564, 5.472], [6.173, 0.893, 3.194], [1.021, 0.916, 5.04], [0.53, 7.621, 1.375], [0.914, 2.918, 2.467], [7.044, 7.299, 8.667], [8.89, 8.735, 1.438], [6.243, 4.869, 7.767], [6.632, 2.615, 5.742], [8.786, 0.268, 3.804], [1.446, 5.076, 8.133], [0.005, 9.287, 6.914], [9.896, 6.212, 6.067], [3.148, 6.618, 0.609], [1.037, 5.061, 0.133], [3.81, 5.416, 6.526]], "Zn": [[7.623, 9.084, 7.94], [9.001, 5.08, 4.628], [5.025, 2.548, 2.308]]}}, "run_times": ["r²SCAN response to a field in our DFT code, 4 runs (98 to 99 atoms): 25 to 34 s each on one H100."]}